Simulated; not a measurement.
{"formula": "LaOs2B2", "space_group": "Fddd", "property": "Mössbauer parameters", "of": {"nucleus": "189Os"}, "method": {"name": "r²SCAN", "program": "dft", "known_error": "These runs use's own PAW data, which differ from the ground state's."}, "notes": ["The parameters are for atoms at rest. Velocities are for the γ ray of 36.2 keV. The coupling is eQVzz, for the ground level's tabulated quadrupole moment Q of +860 mb (Stone, IAEA, INDC(NDS)-0833, 2021).", "The isomer shift is against a source of ¹⁸⁹Ir, from the density at the nucleus by a straight line that is fitted to the measured shifts of 5 sites. So few sites, none of them in an alloy, make the known error itself unsure, and three of them are complex ions, which we calculated in salts of our own choice. We haven't compared this nucleus's calculated couplings with measured ones.", "Spin–orbit coupling is left out, which can move the gradients at and beside Os. In our tests it moved some heavy elements' by next to nothing, and Bi's in Bi₂Se₃ by over half."], "structure": {"origin_choice": 2, "cell": {"a": 6.581, "b": 9.183, "c": 10.181}, "sites": [["La", "8a", 0.125, 0.125, 0.125], ["Os", "16g", 0.125, 0.125, 0.4883], ["B", "16f", 0.125, 0.4442, 0.125]], "relaxed_in": "r²SCAN", "starting_structure": "a calculated one from the Materials Project"}, "values": {"sites": {"Os": {"isomer_shift_mm_per_s": -0.93, "quadrupole_coupling_mm_per_s": 27.09, "Vzz_1e21_V_per_m2": 38.0, "asymmetry": 0.44, "Vzz_axis": "at 66° to its shortest bond (to B)"}}}, "ground_state": {"method": "r²SCAN", "program": "dft", "energy_above_hull_meV_per_atom": 0, "magnetic_order": "none"}, "notes_on_the_results": {"notes": ["By Löwdin's projections in the DFT code, Os's d orbitals hold 6.93 electrons, and dxy + dx²−y² − (dxz + dyz)/2 − dz² is −0.24, with z along the axis of Vzz. These counts move charge from anions to cations, so they compare only between sites with like neighbours, and to about 0.03 electron. A positive imbalance makes Vzz more positive, but uneven p orbitals, which aren't counted, often outweigh it."]}, "run_times": {"this_property": ["r²SCAN single point with electric field gradients (10 atoms, 2,592 k-points): 84 s on 4 vCPUs (Intel Xeon).", "r²SCAN single point with electric field gradients on a coarser k-mesh as a check (10 atoms, 11×11×11 k-mesh): 34 s on 4 vCPUs (Intel Xeon).", "r²SCAN single point (10 atoms, 576 k-points): 27 s on 4 vCPUs (AMD EPYC).", "Together these used 9.7 vCPU-minutes."]}}